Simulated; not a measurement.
{"formula": "Ta6NbPd", "space_group": "Cmmm", "property": "optical response and colour of a metal", "method": {"name": "r²SCAN", "program": "dft", "known_error": "In our tests on 21 metals, its reflectance near 633 nm missed the measured one by 4 percentage points in the median, but by 19 to 28 in copper, TiN and AuAl₂, and in an earlier test by 38 in VN."}, "notes": ["The spectrum is that of independent particles, without local fields or spin–orbit coupling. The free electrons' damping isn't calculated, but taken as 0.1 eV. The transitions between bands are smeared by 0.1 eV, and their lifetimes, which would smooth peaks and dips, are left out.", "A reflectance is a flat surface's at normal incidence, and the colour is that of its mirror reflection in daylight. They and ε are means over polarisations. The film is free-standing and has that mean ε, and the sunlight is AM1.5G. The sphere is far smaller than the wavelength, and a value for a range is a mean over photon energy.", "The lowest plasmon is taken as the first energy at which ε₁ rises through zero with an ε₂ under 2, or under 5 if that zero is sharp. The strongest peak of energy loss can lie far higher. Over 8 eV ε₁ often grazes zero, so the plasmon can be many eV wide, and another zero could have counted. Its energy hasn't been tested against measurement."], "values": {"unscreened_plasma_energy_of_free_electrons_eV": 4.57, "least_unscreened_plasma_energy_over_polarisations_eV": 3.72, "polarisation_of_plasmon_and_onset": "along a", "lowest_plasmon_eV": 22.13, "interband_onset_eV": null, "reflectance_percent": {"450 nm": 56, "550 nm": 63, "633 nm": 68, "650 nm": 68}, "permittivity_at_633_nm": {"ε1": -13, "ε2": 24}, "interband_ε2": {"0.5 eV": 133, "0.75 eV": 90, "1 eV": 67, "1.25 eV": 51, "1.5 eV": 36, "2 eV": 23, "3 eV": 13, "5 eV": 14}, "plasmonic_quality_−ε1/ε2_at_633_nm": 0.53, "colour_CIELAB": {"L*": 84, "a*": 0, "b*": 7, "C*": 7}, "sunlight_absorbed_by_an_opaque_piece_percent": 31, "daylight_through_a_10_nm_film_percent": 20, "width_of_hyperbolic_range_eV": 0.0, "absorption_of_a_small_sphere_in_water_um2_per_um3": {"400 to 700 nm": 15, "700 to 1350 nm": 2.9}, "mean_interband_ε2_from_800_to_2500_nm": 71}, "structure": {"cell": {"a": 6.536, "b": 9.338, "c": 4.584}, "sites": [["Ta", "4e", 0.25, 0.25, 0], ["Ta", "4h", 0.2419, 0, 0.5], ["Ta", "4j", 0, 0.2506, 0.5], ["Nb", "2a", 0, 0, 0], ["Pd", "2b", 0.5, 0, 0]], "relaxed_in": "r²SCAN", "starting_structure": "a calculated one from the Alexandria database"}, "ground_state": {"method": "r²SCAN", "program": "dft", "energy_above_hull_meV_per_atom": 55, "magnetic_order": "none"}, "notes_on_the_results": {"notes": ["The free electrons' plasma energy is 4.57 eV (5.3 along a, 3.7 along b and 4.5 along c). The plasmon is given for light polarised along a, where the crystal conducts best. That polarisation's ε₁ first rises through zero at 3.25 eV, but with an ε₂ of 13 that is too damped to count as a plasmon. The lowest zero that is sharp, or has little loss, is the plasmon at 22.13 eV.", "For light polarised along a, the ε₂ of the transitions between bands is already over 1 at 0.3 eV, the lowest energy that is looked at, so no onset is given. A clear window, in which it stays under 1 just above the plasmon, is looked for only where the plasmon lies under 5 eV.", "At 633 nm, depending on the polarisation, it reflects 69% along a, 71% along b and 63% along c, a contrast of 8 points.", "The absorption of a small sphere of it in water has no strong, clear peak between 0.5 and 5 eV, but rises to 36 μm² per μm³ by 5 eV. The sphere's plasmon needs ε₁ near −3.5 and a small ε₂.", "From 3.96 eV to 4.95 eV, ε₁ is negative for one polarisation and positive for another, and that is the widest of several such stretches. But to count as hyperbolic it has to be larger in size than ε₂ in both, and no such range is 0.05 eV wide. Within that stretch it comes nearest at 4.16 eV, where ε is 0.39 + 13i along a, 1.3 + 12i along b and −1.0 + 14i along c."]}, "run_times": {"this_property": ["r²SCAN single point with independent-particle optics (8 atoms, 420 k-points, 210-point k-mesh for the optics, 138 bands, k·p interpolation between the k-points): 1.9 min on 4 vCPUs (AMD EPYC)."]}}